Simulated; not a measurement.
{"formula": "Gd2AlGe2", "space_group": "C2/c", "property": "plasma frequency and Fermi velocity", "method": {"name": "r²SCAN", "program": "The DFT code and BoltzTraP2 26.3.1", "known_error": "In our tests on 28 metals, its plasma frequencies missed the measured ones by 13% in the median and were mostly too high, most of all in the magnets Fe and FeSn, at 1.7 and 2.6 times the measured."}, "notes": ["BoltzTraP2 interpolated the bands from 2076 irreducible k-points. The sums over the Fermi surface are at 300 K, without spin–orbit coupling. The plasma frequency is Drude's, unscreened. All electrons are taken to have one mean free path λ, which isn't calculated. Correlations that make electrons heavier are left out.", "These are the figures of the magnetic order that is given, and can change much with that order.", "The remaining notes are on the crystal's structure and ground state.", "r²SCAN can choose the wrong magnetic order in a metal."], "structure": {"cell": {"a": 10.205, "b": 5.667, "c": 7.755, "beta": 104.97}, "sites": [["Gd", "8f", 0.1456, 0.1289, 0.1476], ["Al", "4e", 0, 0.659, 0.25], ["Ge", "8f", 0.1366, 0.3716, 0.4981]], "relaxed_in": "r²SCAN", "starting_structure": "a measured one from the Crystallography Open Database"}, "values": {"plasma_frequency_eV": 3.34, "rms_fermi_velocity_1e5_m_per_s": 6.56, "resistivity_times_mean_free_path_1e-16_ohm_m2": 31.1, "lowest_plasma_frequency_eV": 2.24, "highest_plasma_frequency_eV": 4.33, "resistivity_times_mean_free_path_along_best_axis_1e-16_ohm_m2": 20.6, "resistivity_times_mean_free_path_along_worst_axis_1e-16_ohm_m2": 55.4, "spin_polarisation_of_current_percent": -23}, "ground_state": {"method": "r²SCAN", "program": "dft", "energy_above_hull_meV_per_atom": 0, "magnetic_order": "ferromagnetic"}, "notes_on_the_results": {"notes": ["The plasma frequency is 4.33 eV along a, 3.12 along b and 2.24 normal to the ab plane, with a root mean square of 3.34.", "The resistivity times λ is 20.6 × 10⁻¹⁶ Ω m² along a, 33.3 along b and 55.4 normal to the ab plane, with a harmonic mean of 31.1.", "The mean plasma frequency is 2.07 eV for the majority spin and 2.62 eV for the minority spin, which add in squares. In these sums the two spins have 0.10 and 0.12 states per eV and atom, with root-mean-square velocities of 6.11 and 6.91 × 10⁵ m/s. With one relaxation time, the current's spin polarisation is 23%, in favour of the minority spin."]}, "run_times": {"this_property": ["r²SCAN single point with band energies, 12 runs (10 atoms, 480 k-points, spin-polarised): from 42 s (bands at 114 k-points) to 61 s (bands at 320 k-points) on 16 vCPUs (AMD EPYC), summing to 9.8 min.", "BoltzTraP2, band interpolation and Boltzmann transport, 4 runs (10 atoms): from 7 s (8 bands, 277 irreducible k-points) to 27 s (9 bands, 2,076 irreducible k-points) on 4 vCPUs (AMD EPYC), summing to 50 s.", "Together these used 2.7 vCPU-hours."]}}